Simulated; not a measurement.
{"formula": "CeVO4", "space_group": "I4_1/amd", "property": "a calculation that gave no result", "of": "relaxed structure and ground state", "method": {"name": "vdW-DF-cx", "program": "VASP 6.6.1", "in_general": "The crystal is relaxed with density functional theory in VASP, a plane-wave PAW code, using vdW-DF-cx, a nonlocal van der Waals functional, with spin. DFT starts from a learned potential's guess (PET-MAD or PET-OMat) where that lies near the starting structure, and from the starting structure too where the guess goes far. A few collinear magnetic orders are tried wherever a moment survives, and the relaxation keeps the starting symmetry unless such an order lowers it. All this is at 0 K, for perfectly ordered crystals, without zero-point energy, spin–orbit coupling or a Hubbard U. VASP gives the energies, forces and stresses, and our own optimiser moves the atoms and the cell, with the stress corrected for the finite cutoff."}, "notes": ["Its times may leave out other runs that it had begun."], "structure": {"relaxed_in": null, "starting_structure": "a measured one from the Crystallography Open Database", "before_relaxation": {"space_group": "I4_1/amd", "origin_choice": 2, "cell": {"a": 7.383, "c": 6.485}, "sites": [["Ce", "4a", 0, 0.75, 0.125], ["V", "4b", 0, 0.25, 0.375], ["O", "16h", 0, 0.0717, 0.2066]]}}, "notes_on_the_results": {"notes": ["The electrons settled in another state when the bands were calculated."]}, "run_times": {"this_calculation": ["VASP, vdW-DF-cx single point, 14 runs (12 atoms): from 61 s (72 k-points, light settings) to 6.0 min (256 k-points, spin-polarised) on 16 vCPUs, summing to 32 min.", "VASP, vdW-DF-cx single point, 10 runs (24 atoms, spin-polarised): from 5.9 min (48 k-points, light settings) to 85 min (64 k-points, light settings) on 32 vCPUs, summing to 6.6 h.", "The learned potential PET-OMat, finite-difference Hessian to precondition DFT's relaxation, 5 runs: from 8 s (12 atoms) to 11 s (24 atoms) on 4 vCPUs, summing to 49 s.", "VASP, vdW-DF-cx relaxation, 3 runs (12 atoms, spin-polarised): from 10 min (5×5×5 k-mesh, 4 steps) to 19 min (256 k-points, 3 steps) on 16 vCPUs, summing to 40 min.", "VASP, vdW-DF-cx relaxation, 2 runs (24 atoms, 128 k-points, spin-polarised, 3 steps): 47 to 56 min each on 32 vCPUs.", "VASP, vdW-DF-cx single point with band energies, 3 runs (12 atoms, 256 k-points, spin-polarised): from 9.1 min to 13 min (both of those: bands at 117 k-points) on 16 vCPUs, summing to 33 min.", "Together these used 296 vCPU-hours."]}}